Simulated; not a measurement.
{"material": "amorphous SiO₂/largely crystalline HfO₂ with an oxide layer of 75% W and 25% Sr", "family": "dipole layers between amorphous silica and largely crystalline hafnia", "design": {"dopant": "W", "codopant": "Sr", "share": 25}, "added_cations_1e14_per_cm2": {"Sr": 1.81, "W": 5.44}, "method": "Learned potentials made this structure. NEP89 quenched the two films, and PET-MAD relaxed them, and then, with every mass set to 25 u, melted the middle of the stack at 5000 K, held it at 3200 K for 4.5 ps, cooled it to 1400 K in 9 ps and then to 100 K, and relaxed it. r²SCAN at 500 eV (PAW, Γ point, dipole correction) then relaxed it for up to 12 steps, towards 0.12 eV/Å. Atoms tagged 0 stayed where the potentials put them, and those tagged 2 moved as one body. The undoped stacks' and crystalline oxides' values were calculated beforehand in the DFT code, with the same PAW files. A threshold shift is the vacuum step of a blank, which is the same stack with a layer of HfO₂, less this stack's.", "check_against_measurements": "This method missed its check: for six elements, differences between mean shifts were 0.32 V off, where 0.25 was allowed and predicting no change gives 0.44. That supports a large change's direction, and not its size. The other quantities are unchecked. Measured with Sr alone, in other stacks: the most negative of five caps of unknown dose (Kirsch et al., Applied Physics Letters, 2008), whose shifts were 0.25 to 0.6 V in size (Sivasubramani et al., VLSI Symposium 2007). No measured shift was compared for W.", "limits": "There is no silicon channel, gate metal or fixed charge, and the layer was put at the interface by hand. The potentials have no explicit long-range electrostatics. PET-MAD's energies favour large dipoles more than r²SCAN's do, so it probably exaggerates differences between layers. The slab's free faces can set its gap. The melt's height is fixed by an assumed volume for each oxide, which the added thickness mostly repeats.", "note": "This is one small glass. Its step scatters from glass to glass by 0.6 to 1.2 V, depending on the layer, so only the mean of many is a prediction. A state's shares are as the DFT code divides it among the atoms, and another division would give other shares.", "zero_of_the_shifts": "The blank only adds HfO₂ to HfO₂, which should shift nothing, yet its vacuum step lies 0.26 ± 0.05 V from that of the stack with no layer, for an unknown cause. So the zero of these shifts is unsure by about that much, and those from the blank were mostly more negative than the measured ones.", "threshold_shift_of_all_cells_V": {"mean": -0.501, "standard_error": 0.077, "cells": 128, "mean_from_the_stack_with_no_layer": -0.236}, "r2SCAN": {"vacuum_step_hafnia_less_silica_eV": -1.328, "slab_gap_eV": 2.414, "highest_filled_state_shares": {"Si": 0.05, "O": 0.94, "Hf": 0.0, "W": 0.01, "Sr": 0.01}, "lowest_empty_state_shares": {"Si": 0.01, "O": 0.36, "Hf": 0.05, "W": 0.58, "Sr": 0.0}, "threshold_shift_V": 0.087, "largest_force_left_eV_per_angstrom": 0.089, "dopants": {"Sr": {"effective_coordination_number": 4.51, "oxygen_bond_angstrom": 2.476, "share_of_its_oxygens_on_Si": 0.38, "share_of_its_oxygens_on_Hf": 0.12}, "W": {"effective_coordination_number": 4.24, "oxygen_bond_angstrom": 1.817, "share_of_its_oxygens_on_Si": 0.16, "share_of_its_oxygens_on_Hf": 0.48}}, "Si_O_Si_bridges": 44, "oxygens_on_one_Si": 8, "O_O_bonds": 0}, "structure_from_the_learned_potentials": {"cell_angstrom": [10.5, 10.5, 30.0], "elements": "Si Si O O O O Si Si O Si Si Si O O Si O O O O O Si Si Si O Si Si O O Si Si O Si O O O O O Si Si O O O O O O O O O O O Si O Si O O O Si O O O Si O O O O O O O O Si Si O O O O O Hf Hf Hf O O O Hf O O O O O Hf O Hf O Hf O O O O Hf O O Hf O Hf Hf Hf O O Hf Hf O Hf O O O O O Hf O O O O O Hf Hf Hf O Hf O Hf O O O O O O Hf O O O O O Hf O Hf W O O O O O W O O W O O O O Sr W W O O O W O O Sr O O O O", "tags": "1110111010001000001010101001111100010000111001100100101001011110011001011121111112121222212121211222122211121122221211122121211222111122222211211111111111111111111111111111", "positions_angstrom": [[1.99, 1.672, 11.294], [8.127, 1.069, 9.078], [1.929, 5.667, 9.439], [2.651, 1.291, 7.072], [3.249, 8.466, 13.419], [7.831, 10.103, 12.031], [4.235, 8.136, 12.159], [8.625, 1.405, 5.962], [7.716, 7.504, 12.556], [2.862, 2.906, 7.002], [1.826, 6.92, 8.355], [10.411, 3.842, 5.912], [4.869, 6.637, 12.16], [6.499, 3.457, 7.236], [7.624, 4.631, 7.28], [4.256, 3.054, 6.081], [7.015, 5.874, 6.456], [8.949, 10.359, 5.54], [5.58, 9.098, 12.077], [7.37, 8.236, 5.414], [9.199, 0.468, 11.823], [3.783, 0.12, 7.109], [2.915, 4.388, 9.815], [3.461, 9.398, 6.078], [7.12, 8.684, 11.684], [7.291, 8.768, 8.62], [8.755, 1.414, 7.605], [7.015, 5.23, 13.835], [9.787, 3.148, 12.157], [7.729, 4.01, 10.168], [8.729, 1.928, 12.47], [5.133, 5.044, 11.776], [2.096, 7.242, 5.209], [6.136, 8.044, 7.73], [7.091, 1.838, 5.476], [1.094, 0.656, 15.427], [9.135, 4.276, 6.825], [0.604, 6.722, 5.696], [6.324, 7.329, 6.266], [3.176, 3.6, 8.461], [2.615, 3.087, 10.785], [10.446, 10.271, 12.595], [7.413, 2.409, 9.759], [7.843, 4.937, 8.843], [9.776, 2.42, 5.33], [7.341, 8.192, 10.132], [1.602, 8.4, 9.054], [1.421, 3.504, 6.495], [3.222, 7.095, 7.532], [9.155, 4.041, 10.963], [3.409, 7.758, 6.054], [8.639, 8.682, 7.661], [7.751, 6.598, 13.904], [4.869, 7.239, 5.545], [3.395, 8.64, 10.852], [10.0, 7.893, 5.431], [8.78, 8.806, 6.012], [1.986, 0.404, 10.224], [7.026, 10.352, 8.868], [6.592, 4.567, 11.141], [10.489, 5.365, 14.368], [4.732, 3.913, 12.821], [2.714, 1.03, 12.612], [5.224, 0.85, 6.885], [3.758, 9.966, 8.57], [10.269, 4.09, 13.381], [4.246, 5.016, 10.396], [0.204, 5.249, 5.076], [0.657, 6.54, 7.314], [2.662, 9.495, 9.692], [5.748, 2.313, 6.364], [9.258, 0.598, 10.167], [10.454, 4.839, 15.942], [2.168, 6.893, 16.906], [7.905, 2.498, 24.919], [7.827, 4.242, 16.527], [7.337, 5.902, 19.444], [4.687, 4.009, 20.83], [5.129, 7.935, 20.761], [3.297, 10.401, 17.999], [6.837, 7.835, 19.649], [2.655, 6.003, 24.913], [10.265, 7.652, 20.812], [10.347, 2.501, 24.862], [8.658, 4.008, 19.421], [7.907, 5.997, 24.914], [2.648, 9.502, 24.916], [10.3, 7.754, 22.905], [9.052, 7.75, 24.492], [4.01, 6.175, 14.83], [6.465, 9.498, 23.391], [0.516, 2.533, 21.094], [9.052, 0.747, 24.494], [0.919, 5.972, 21.348], [7.578, 4.245, 23.102], [8.575, 1.245, 19.987], [1.093, 9.445, 21.219], [3.799, 0.749, 24.492], [5.051, 0.748, 22.907], [7.58, 0.746, 23.106], [2.246, 9.23, 19.398], [5.051, 7.747, 22.905], [3.799, 7.751, 24.489], [3.801, 4.25, 24.493], [10.31, 0.63, 20.698], [9.12, 9.278, 20.505], [1.042, 7.612, 19.233], [1.215, 6.003, 23.386], [7.625, 9.812, 19.214], [6.571, 2.129, 14.487], [6.465, 5.997, 23.39], [7.579, 7.749, 23.104], [5.051, 4.248, 22.909], [10.302, 0.749, 22.906], [6.194, 9.583, 21.324], [10.348, 6.002, 24.859], [1.531, 10.209, 13.806], [3.596, 7.516, 19.276], [3.729, 9.643, 20.693], [2.329, 7.753, 23.097], [2.33, 0.752, 23.1], [0.762, 0.176, 18.939], [6.464, 2.495, 23.392], [7.132, 2.5, 19.271], [1.212, 9.503, 23.386], [8.857, 6.136, 18.04], [4.801, 0.864, 20.877], [10.343, 9.503, 24.861], [1.216, 2.501, 23.388], [2.654, 2.502, 24.917], [8.906, 6.124, 20.779], [6.144, 0.685, 19.365], [1.383, 8.608, 14.963], [6.272, 2.53, 21.202], [5.09, 9.498, 24.859], [9.052, 4.246, 24.489], [5.096, 2.498, 24.865], [5.098, 6.002, 24.865], [7.9, 9.498, 24.924], [2.33, 4.251, 23.102], [5.901, 6.0, 21.182], [10.313, 4.411, 20.699], [10.302, 4.247, 22.903], [10.436, 0.918, 17.056], [7.269, 1.104, 15.741], [1.759, 2.224, 17.524], [7.1, 7.558, 15.102], [5.988, 6.584, 17.367], [8.828, 10.288, 17.684], [0.499, 2.21, 11.632], [3.418, 1.674, 17.629], [9.756, 2.708, 17.614], [6.531, 10.042, 15.389], [2.453, 5.893, 18.71], [6.873, 1.96, 17.293], [3.187, 5.205, 20.249], [9.02, 1.151, 15.44], [9.36, 6.48, 14.209], [5.538, 1.721, 12.394], [5.9, 8.077, 16.411], [2.636, 7.221, 15.188], [1.463, 6.014, 14.272], [3.652, 2.421, 21.399], [3.362, 4.862, 17.68], [9.318, 4.489, 17.334], [0.824, 4.924, 18.898], [4.224, 2.029, 16.122], [5.42, 4.274, 15.278], [4.182, 8.407, 16.014], [6.297, 9.203, 17.709], [4.3, 2.408, 19.036], [6.087, 4.296, 19.257]]}, "structure_after_r2SCAN": {"cell_angstrom": [10.5, 10.5, 30.0], "elements": "Si Si O O O O Si Si O Si Si Si O O Si O O O O O Si Si Si O Si Si O O Si Si O Si O O O O O Si Si O O O O O O O O O O O Si O Si O O O Si O O O Si O O O O O O O O Si Si O O O O O Hf Hf Hf O O O Hf O O O O O Hf O Hf O Hf O O O O Hf O O Hf O Hf Hf Hf O O Hf Hf O Hf O O O O O Hf O O O O O Hf Hf Hf O Hf O Hf O O O O O O Hf O O O O O Hf O Hf W O O O O O W O O W O O O O Sr W W O O O W O O Sr O O O O", "tags": "1110111010001000001010101001111100010000111001100100101001011110011001011121111112121222212121211222122211121122221211122121211222111122222211211111111111111111111111111111", "positions_angstrom": [[1.984, 1.665, 11.214], [8.117, 1.07, 9.063], [1.935, 5.67, 9.44], [2.651, 1.291, 7.072], [3.259, 8.454, 13.329], [7.852, 10.071, 11.997], [4.258, 8.137, 12.079], [8.625, 1.405, 5.962], [7.767, 7.482, 12.487], [2.862, 2.906, 7.002], [1.826, 6.92, 8.355], [10.411, 3.842, 5.912], [4.899, 6.658, 12.085], [6.499, 3.457, 7.236], [7.624, 4.631, 7.28], [4.256, 3.054, 6.081], [7.015, 5.874, 6.456], [8.949, 10.359, 5.54], [5.593, 9.095, 12.015], [7.37, 8.236, 5.414], [9.201, 0.431, 11.758], [3.783, 0.12, 7.109], [2.936, 4.396, 9.811], [3.461, 9.398, 6.078], [7.135, 8.666, 11.65], [7.291, 8.768, 8.62], [8.755, 1.414, 7.605], [6.906, 5.261, 13.719], [9.799, 3.109, 12.076], [7.709, 3.987, 10.148], [8.795, 1.878, 12.435], [5.142, 5.056, 11.758], [2.096, 7.242, 5.209], [6.136, 8.044, 7.73], [7.091, 1.838, 5.476], [1.072, 0.552, 15.272], [9.135, 4.276, 6.825], [0.604, 6.722, 5.696], [6.324, 7.329, 6.266], [3.176, 3.6, 8.461], [2.7, 3.062, 10.773], [10.486, 10.226, 12.446], [7.393, 2.4, 9.723], [7.843, 4.937, 8.843], [9.776, 2.42, 5.33], [7.348, 8.164, 10.106], [1.577, 8.404, 9.026], [1.421, 3.504, 6.495], [3.222, 7.095, 7.532], [9.136, 4.021, 10.924], [3.409, 7.758, 6.054], [8.639, 8.682, 7.661], [7.75, 6.564, 13.821], [4.869, 7.239, 5.545], [3.389, 8.637, 10.798], [10.0, 7.893, 5.431], [8.78, 8.806, 6.012], [1.975, 0.403, 10.152], [7.026, 10.352, 8.868], [6.569, 4.519, 11.122], [10.518, 5.293, 14.27], [4.638, 3.956, 12.786], [2.705, 1.014, 12.527], [5.224, 0.85, 6.885], [3.758, 9.966, 8.57], [10.304, 4.017, 13.3], [4.265, 5.042, 10.362], [0.204, 5.249, 5.076], [0.657, 6.54, 7.314], [2.64, 9.489, 9.652], [5.748, 2.313, 6.364], [9.263, 0.586, 10.115], [10.541, 4.738, 15.822], [2.117, 6.854, 16.721], [7.812, 2.402, 24.634], [7.869, 4.162, 16.211], [7.261, 5.809, 19.176], [4.609, 3.906, 20.53], [5.042, 7.834, 20.481], [3.221, 10.333, 17.77], [6.77, 7.732, 19.402], [2.562, 5.907, 24.628], [10.176, 7.554, 20.538], [10.254, 2.405, 24.577], [8.593, 3.917, 19.152], [7.814, 5.901, 24.629], [2.555, 9.406, 24.632], [10.208, 7.658, 22.62], [8.958, 7.654, 24.207], [4.022, 6.16, 14.683], [6.372, 9.402, 23.107], [0.433, 2.437, 20.834], [8.959, 0.651, 24.209], [0.842, 5.879, 21.065], [7.485, 4.149, 22.818], [8.486, 1.157, 19.755], [1.019, 9.338, 20.946], [3.706, 0.653, 24.207], [4.958, 0.652, 22.622], [7.487, 0.65, 22.821], [2.173, 9.128, 19.134], [4.958, 7.651, 22.62], [3.706, 7.655, 24.204], [3.708, 4.154, 24.209], [10.227, 0.535, 20.435], [9.036, 9.195, 20.314], [0.945, 7.52, 18.962], [1.122, 5.907, 23.101], [7.548, 9.715, 19.015], [6.536, 2.124, 14.191], [6.372, 5.901, 23.106], [7.486, 7.653, 22.819], [4.958, 4.152, 22.624], [10.209, 0.653, 22.621], [6.114, 9.494, 21.035], [10.255, 5.906, 24.574], [1.535, 10.113, 13.674], [3.512, 7.412, 19.024], [3.65, 9.54, 20.437], [2.236, 7.657, 22.813], [2.237, 0.656, 22.816], [0.694, 0.082, 18.699], [6.371, 2.399, 23.107], [7.06, 2.395, 18.982], [1.119, 9.406, 23.102], [8.77, 6.036, 17.784], [4.711, 0.772, 20.588], [10.25, 9.406, 24.577], [1.123, 2.405, 23.104], [2.561, 2.406, 24.633], [8.826, 6.026, 20.518], [6.063, 0.601, 19.078], [1.276, 8.48, 14.747], [6.186, 2.43, 20.916], [4.997, 9.402, 24.575], [8.959, 4.15, 24.205], [5.003, 2.402, 24.581], [5.004, 5.906, 24.58], [7.807, 9.402, 24.64], [2.237, 4.155, 22.818], [5.807, 5.896, 20.902], [10.235, 4.315, 20.434], [10.209, 4.151, 22.619], [10.332, 0.796, 16.842], [7.144, 1.042, 15.44], [1.67, 2.156, 17.321], [7.124, 7.576, 14.983], [5.878, 6.49, 17.127], [8.788, 10.136, 17.528], [0.507, 2.234, 11.462], [3.325, 1.603, 17.371], [9.646, 2.57, 17.389], [6.299, 10.026, 15.129], [2.344, 5.791, 18.447], [6.783, 1.902, 16.995], [3.106, 5.107, 19.969], [8.909, 0.922, 15.226], [9.34, 6.361, 14.157], [5.195, 1.735, 12.274], [5.805, 8.003, 16.201], [2.62, 7.182, 15.003], [1.485, 5.942, 14.095], [3.566, 2.328, 21.119], [3.212, 4.738, 17.404], [9.3, 4.387, 17.129], [0.704, 4.825, 18.625], [4.119, 1.945, 15.846], [5.378, 4.223, 15.193], [4.071, 8.392, 15.869], [6.255, 9.11, 17.473], [4.234, 2.353, 18.758], [6.031, 4.197, 18.969]]}, "run_times": ["melt and quench of 2 cells with the learned potential PET-MAD, 64 runs (172 atoms): 2,326 to 5,954 s each on 4 vCPUs (AMD EPYC, Intel Xeon).", "r²SCAN relaxation, 128 runs (172 atoms): 147 to 1,812 s each on 16 vCPUs (AMD EPYC, Intel Xeon).", "HSE06 single point, 4 runs (172 atoms): 486 to 867 s each on 16 vCPUs (AMD EPYC, Intel Xeon)."]}